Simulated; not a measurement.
{"property": "binding energies and charge levels of a defect pair", "host": "rhombohedral LaAlO₃", "formula": "LaAlO3", "space_group": "R-3c", "defect": "Mg on a site of Al next to Mg on a site of Al", "symbol": "Mg_Al–Mg_Al", "method": "The defects' values and the gaps are calculated by DFT, and not measured. The main ones are the hybrid HSE06's, with PBE0's and r²SCAN's beside them where those were obtained. The program is the DFT code, a plane-wave PAW code, at 420 eV, with one mean-value k-point in each supercell. In every functional the cell is held at r²SCAN's lattice, and the host's sites and the distances between them are r²SCAN's. At each charge r²SCAN relaxed many starts in the small cell (sites, bonds made or broken, spins and random moves), and the best of those in the main cell. HSE06 then relaxed the best few at the charges that might be stable, with further starts where a carrier might settle on one atom. PBE0, whose gap is wider, relaxed HSE06's lowest states again. Charged cells have Kumagai and Oba's correction (Phys. Rev. B 89, 195205), by our own code, with the static permittivity. Band edges are the perfect crystal's in the same functional, a hybrid's from a coarse mesh plus r²SCAN's change to a fine one, and they aren't shifted to the measured gap. A hybrid's band edges have the atoms where its own relaxed perfect supercell has them. As a check of the size, r²SCAN's lowest structures were relaxed again in the large cell. There is no spin–orbit coupling, dispersion term or vibrational energy. Each run's spin is collinear and fixed. Open shells with no net spin were tried only on dangling bonds in a covalent crystal, or where some moments had turned over by themselves. Holes on separate anions were mostly tried only with parallel spins, so their net spin is undecided.", "known_error": "Against 60 measured levels of pairs, most of them in Si and none a deep one in an oxide, this method's HSE06 missed by 0.09 eV on average and by at most 0.42, so close levels or spins may be in the wrong order, and 14 of the 60 came out metastable or at or beyond a band's edge. Against 18 measured binding energies HSE06 missed by 0.21 eV on average and by at most 0.74, nearly always binding too strongly. Other functionals' values weren't checked against measurements. Levels in wide-gap oxides and nitrides are probably less sure, since they move with the share of exact exchange. The large cell moved about 95% of r²SCAN's levels and bindings by 0.09 eV or less, though it tends to move a layered host's further. Searching 61 defects again, with three times the random moves, found a lower state in HSE06 for 5 of them, by 0.2 to 0.5 eV, and at 7 of 183 stable charges.", "definitions": "The two parts are nearest neighbours of their kinds of site, and an interstitial lies beside its partner or on an atom beside it. A binding energy is the separate parts' energy less the pair's, so it's positive where they attract. At a fixed charge the parts share it in the cheapest way that their counted states allow, which may leave a hole (h⁺) or an electron (e⁻) to the crystal. At a given Fermi level each has its own stable charge, and electrons come and go at that level. A neutral defect is the lowest of its neutral state and its charged ones with their carriers given to the crystal, at the band's edge or self-trapped. Each charge has the lowest sites, shape and spin that were found for it, so a level may join states on unlike sites. Levels are thermodynamic. Stable charges, structures and unlabelled values are HSE06's. A level at or just beyond an edge is of a localised state, and may lie inside the real gap, above all where HSE06's is too narrow. Another functional's values are for the same charges, from its own valence band, and may lie outside its own gap. They're left out where no such state was obtained in it, or its lowest isn't counted. A state isn't counted if a carrier has over 30% of its weight spread on the far half of the atoms, so shallow, hydrogen-like levels are missing, and such a donor or acceptor shows as charged across the gap. Nor is one in which the host breaks down at an extreme charge, by joining its anions with more holes than the parts bring or by further atoms leaving their sites, though most that have a milder charge's shape do count, as do most pairs with v_O at +2. Such states weren't searched in full. A state's energy is its cell's less the perfect cell's, with its electrons exchanged at the valence band's top and no reservoir for its atoms. Its nearest atoms are in Å from its middle. An atom's moment is the spin in its share of the cell, which can be a neighbour's dangling bond's. A small v is a vacancy.", "notes_with_values_in_HSE06_unless_they_name_another_method": ["Some of these results are doubtful; see the notes after them."], "band_gap_eV": {"HSE06": 5.46, "PBE0": 6.2, "r2SCAN": 4.4}, "binding_energies": {"at_fixed_charge": [{"reaction": "Mg_Al(+1) + Mg_Al(+1) → Mg_Al–Mg_Al(+2)", "binding_eV": {"HSE06": 0.49, "PBE0": 0.51}}, {"reaction": "Mg_Al(0) + Mg_Al(+1) → Mg_Al–Mg_Al(+1)", "binding_eV": {"HSE06": 0.52, "PBE0": 0.54}}, {"reaction": "Mg_Al(0) + Mg_Al(0) → Mg_Al–Mg_Al(0)", "binding_eV": {"HSE06": 0.45, "PBE0": 0.47}}, {"reaction": "Mg_Al(-1) + Mg_Al(-1) → Mg_Al–Mg_Al(-2)", "binding_eV": {"HSE06": -0.27, "PBE0": -0.27, "r2SCAN": -0.27, "r2SCAN_in_the_large_cell": -0.29}}], "by_fermi_level_in_HSE06": [{"fermi_level": "the valence band's top", "reaction": "Mg_Al(+2) + Mg_Al(+2) + 2 e⁻ → Mg_Al–Mg_Al(+2)", "binding_eV": {"HSE06": 0.24}}, {"fermi_level": "mid-gap", "reaction": "Mg_Al(-1) + Mg_Al(-1) → Mg_Al–Mg_Al(-2)", "binding_eV": {"HSE06": -0.27}}, {"fermi_level": "the conduction band's bottom", "reaction": "Mg_Al(-1) + Mg_Al(-1) → Mg_Al–Mg_Al(-2)", "binding_eV": {"HSE06": -0.27}}], "between_neutral_defects_in_HSE06": {"binding_eV": {"HSE06": 0.45}, "with_their_carriers_in_the_crystal": []}, "further_apart_in_r2SCAN": {"charge": -2, "about": "Some pairings beyond nearest neighbours, on the nearest pair's kinds of site, each relaxed once at its spin, with no search. A negative energy means that it's bound more strongly.", "pairings": [{"sites_apart_Å": 5.36, "energy_above_the_nearest_pair_eV": {"r2SCAN": -0.17}}, {"sites_apart_Å": 5.37, "energy_above_the_nearest_pair_eV": {"r2SCAN": -0.18}}]}}, "stable_charges_in_HSE06": [2, 1, 0, -2], "charge_transition_levels": [{"transition": "(+2/+1)", "above_valence_band_eV": {"HSE06": 0.18, "PBE0": 0.55}, "below_conduction_band_in_HSE06_eV": 5.28}, {"transition": "(+1/0)", "above_valence_band_eV": {"HSE06": 0.28, "PBE0": 0.65}, "below_conduction_band_in_HSE06_eV": 5.19}, {"transition": "(0/-2)", "above_valence_band_eV": {"HSE06": 0.66, "PBE0": 1.04}, "below_conduction_band_in_HSE06_eV": 4.8}], "levels_of_metastable_charges_between": [{"transition": "(0/-1)", "above_valence_band_eV": {"HSE06": 0.78}, "below_conduction_band_in_HSE06_eV": 4.69}, {"transition": "(-1/-2)", "above_valence_band_eV": {"HSE06": 0.54}, "below_conduction_band_in_HSE06_eV": 4.92}], "parts_alone": {"Mg_Al": {"stable_charges_in_HSE06": [2, 1, 0, -1], "charge_transition_levels": [{"transition": "(+2/+1)", "above_valence_band_eV": {"HSE06": 0.13, "PBE0": 0.5}, "below_conduction_band_in_HSE06_eV": 5.34}, {"transition": "(+1/0)", "above_valence_band_eV": {"HSE06": 0.21, "PBE0": 0.58}, "below_conduction_band_in_HSE06_eV": 5.25}, {"transition": "(0/-1)", "above_valence_band_eV": {"HSE06": 0.3, "PBE0": 0.67}, "below_conduction_band_in_HSE06_eV": 5.17}]}}, "states": [{"method": "HSE06", "charge": 2, "stable_for_fermi_levels_eV": [0.0, 0.18], "net_spin_μB": 2, "structure": "One Mg lies on a 6-fold site of Al, with 6 O at 1.91 to 2.01 Å. One Mg lies on a 6-fold site of Al, with 6 O at 1.93 to 2.49 Å. Those two atoms are 3.93 Å apart. Of the host's other atoms, these have drawn together: O–O from 2.68 to 1.48 Å. Of the host's other atoms, these have drawn apart: O–La from 2.68 to 3.50 Å. Its largest moments, in μB, are 0.50 on O, 0.40 on O and 0.16 on O.", "energy_eV": {"HSE06": -2764.725}, "of_which_Kumagai_Oba_correction_eV": 0.248, "nearest_atoms": ["Mg 1.45 0.76 -1.09", "Mg -1.45 -0.76 1.09", "O 2.72 1.45 -2.33", "O -2.73 -1.73 2.15", "O 2.49 -0.29 0.17", "O -1.54 0.93 2.10", "O -1.14 -2.25 -0.18", "O 0.17 -1.29 2.12", "O -0.51 0.65 -0.73", "O -0.22 1.55 -1.87", "O 1.55 2.40 0.08", "O 1.10 -0.86 -2.23", "O -3.04 -0.09 -0.05", "La 3.97 -0.77 -2.24", "La 4.01 2.40 -0.02", "La -1.38 -0.72 4.33", "La -4.06 0.83 2.20", "La -1.41 -3.85 2.17", "La -4.08 -2.36 -0.02", "La 1.33 0.79 -4.41", "La 1.33 0.91 2.24", "La 1.29 -2.42 -0.08", "La 1.33 3.95 -2.16", "La -1.40 -0.88 -2.37", "La -1.49 2.61 0.10", "O -5.32 0.12 0.05"], "next_state_found": {"method": "HSE06", "higher_by_eV": {"HSE06": 0.09}, "net_spin_μB": 2, "structure": "One Mg lies on a 6-fold site of Al, with 6 O at 1.89 to 2.15 Å. One Mg lies on a 6-fold site of Al, with 5 O at 1.92 to 2.07 Å. Those two atoms are 4.00 Å apart. Of the host's other atoms, these have drawn together: O–O from 2.68 to 1.48 Å. Its largest moments, in μB, are 0.50 on O, 0.46 on O and 0.43 on O."}}, {"method": "HSE06", "charge": 1, "stable_for_fermi_levels_eV": [0.18, 0.28], "net_spin_μB": 1, "structure": "One Mg lies on a 6-fold site of Al, with 6 O at 1.90 to 2.02 Å. One Mg lies on a 6-fold site of Al, with 5 O at 1.93 to 2.08 Å. Those two atoms are 3.96 Å apart. Of the host's other atoms, these have drawn together: O–O from 2.68 to 1.48 Å. Of the host's other atoms, these have drawn apart: O–La from 2.68 to 3.50 Å. Its largest moments, in μB, are 0.48 on O and 0.41 on O.", "energy_eV": {"HSE06": -2764.545}, "of_which_Kumagai_Oba_correction_eV": 0.07, "nearest_atoms": ["Mg 1.45 0.77 -1.11", "Mg -1.45 -0.77 1.11", "O 2.57 -0.23 0.06", "O 2.71 1.46 -2.35", "O -2.71 -1.76 2.18", "O -1.56 0.92 2.11", "O -1.12 -2.25 -0.17", "O 0.18 -1.28 2.12", "O -0.50 0.65 -0.72", "O -0.22 1.56 -1.86", "O 1.55 2.40 0.07", "O 1.08 -0.85 -2.25", "O -3.07 -0.11 -0.01", "La 3.96 -0.76 -2.20", "La 4.00 2.36 -0.01", "La -1.37 -0.74 4.33", "La -4.06 0.82 2.22", "La -1.39 -3.85 2.19", "La -4.07 -2.38 -0.01", "La 1.34 0.78 -4.41", "La 1.34 -2.37 -0.01", "La 1.34 3.94 -2.14", "La 1.35 0.87 2.24", "La -1.40 -0.89 -2.36", "La -1.49 2.60 0.12", "O -5.35 0.13 0.05"], "next_state_found": {"method": "HSE06", "higher_by_eV": {"HSE06": 0.5}, "net_spin_μB": 3, "structure": "One Mg lies on a 6-fold site of Al, with 6 O at 1.97 to 2.10 Å. One Mg lies on a 6-fold site of Al, with 6 O at 1.94 to 2.08 Å. Those two atoms are 3.89 Å apart. Its largest moments, in μB, are 0.52 on O, 0.50 on O, 0.48 on O, 0.41 on O and 0.38 on O."}}, {"method": "HSE06", "charge": 0, "stable_for_fermi_levels_eV": [0.28, 0.66], "net_spin_μB": 0, "structure": "One O lies between the sites, with 1 O at 1.48 Å, 1 Mg at 1.94 Å and 2 La at 2.32 to 2.40 Å. One Mg lies on a 6-fold site of Al, with 6 O at 1.89 to 2.02 Å. One Mg lies on a 6-fold site of Al, with 5 O at 1.94 to 2.00 Å. A 6-fold site of O is empty, 1.04 Å from the O, 2.03 Å from the Mg and 1.96 Å from the Mg.", "energy_eV": {"HSE06": -2764.269}, "of_which_Kumagai_Oba_correction_eV": 0, "nearest_atoms": ["O -0.31 0.52 -0.61", "Mg 1.62 0.54 -0.89", "Mg -1.32 -1.00 1.30", "O 0.00 1.41 -1.74", "O 2.93 1.20 -2.08", "O 2.65 -0.47 0.34", "O -2.53 -1.99 2.45", "O -2.81 -0.36 0.17", "O -1.39 0.70 2.33", "O -0.97 -2.51 0.06", "O 0.34 -1.51 2.30", "O 1.69 2.19 0.27", "O 1.22 -1.08 -2.03", "La -1.39 2.35 0.31", "La -1.31 -1.08 -2.09", "La 1.48 0.64 2.45", "O -2.61 1.21 -2.06", "La 1.46 -2.60 0.19", "La 4.10 -1.00 -2.00", "Al -1.37 2.12 -3.08", "La 4.13 2.14 0.21", "La -3.93 -2.51 0.20", "La -3.93 0.57 2.36", "La -1.25 -0.96 4.54", "La -1.26 -4.07 2.38", "La 1.46 0.54 -4.19"], "next_state_found": {"method": "HSE06", "higher_by_eV": {"HSE06": 0.07}, "net_spin_μB": 0, "structure": "One O lies between the sites, with 1 O at 1.47 Å, 1 Mg at 1.94 Å and 2 La at 2.32 to 2.39 Å. One Mg lies on a 6-fold site of Al, with 5 O at 1.94 to 2.00 Å. One Mg lies on a 6-fold site of Al, with 6 O at 1.89 to 2.03 Å. A 6-fold site of O is empty, 1.07 Å from the O, 1.97 Å from the Mg and 2.04 Å from the Mg."}}, {"method": "HSE06", "charge": -1, "stable_for_fermi_levels_eV": null, "net_spin_μB": 1, "structure": "One Mg lies on a 6-fold site of Al, with 6 O at 1.97 to 2.03 Å. One Mg lies on a 6-fold site of Al, with 6 O at 1.94 to 2.02 Å. Those two atoms are 3.90 Å apart. Its largest moments, in μB, are 0.46 on O and 0.39 on O.", "energy_eV": {"HSE06": -2763.491}, "of_which_Kumagai_Oba_correction_eV": 0.05}, {"method": "HSE06", "charge": -2, "stable_for_fermi_levels_eV": [0.66, 5.46], "net_spin_μB": 0, "structure": "One Mg lies on a 6-fold site of Al, with 6 O at 1.95 to 2.01 Å. One Mg lies on a 6-fold site of Al, with 6 O at 1.95 to 2.01 Å. Those two atoms are 3.85 Å apart.", "energy_eV": {"HSE06": -2762.951}, "of_which_Kumagai_Oba_correction_eV": 0.218, "nearest_atoms": ["Mg 0.00 1.57 1.11", "Mg 0.00 -1.57 -1.11", "O -0.30 0.00 0.00", "O 0.26 3.19 2.24", "O 0.26 -3.18 -2.24", "O -1.50 -0.96 -2.30", "O -1.50 0.96 2.30", "O -1.32 2.59 -0.01", "O -1.32 -2.60 0.01", "O 1.33 0.54 2.21", "O 1.33 -0.53 -2.20", "O 1.51 2.16 -0.09", "O 1.51 -2.17 0.08", "La 0.00 1.54 4.34", "La 0.00 -1.54 -4.34", "La 0.01 -1.52 2.12", "La 0.01 1.52 -2.13", "La -2.67 -3.09 -2.17", "La -2.67 3.09 2.17", "La 0.00 4.63 0.01", "La 0.00 -4.63 -0.01", "La 2.68 3.08 2.17", "La 2.68 -3.08 -2.17", "La -2.65 0.00 0.00", "La 2.65 0.00 0.00"]}], "search": {"charges_tried": [-4, -3, -2, -1, 0, 1, 2], "r2SCAN_relaxations_in_the_small_cell": 259, "r2SCAN_relaxations_in_the_main_cell": 20, "HSE06_relaxations": 34}, "host_crystal": {"lattice": "relaxed in r²SCAN", "primitive_cell_Å": ["-2.6840 1.5496 4.3700", "-2.6840 -1.5496 -4.3700", "0.0000 -3.0992 4.3700"], "atoms_Å": ["La -2.6840 -1.5496 -1.0925", "La -2.6840 -1.5496 5.4625", "Al 0.0000 0.0000 0.0000", "Al -2.6840 -1.5496 2.1850", "O -2.8458 0.0000 3.2775", "O -2.5221 -3.0992 1.0925", "O -3.9450 -2.4646 3.2775", "O -1.4229 -0.6346 1.0925", "O -1.2610 -2.1842 3.2775", "O -4.1069 -0.9150 1.0925"], "static_permittivity_in_r2SCAN_xx_yy_zz": [25.7, 25.7, 28.8], "supercells": {"small": {"atoms": 80, "nearest_image_Å": 10.7}, "main": {"atoms": 160, "nearest_image_Å": 13.1, "matrix": [[-1, 1, -1], [-1, 1, 3], [3, 1, -1]], "k_point": [0.23, -0.23, -0.25]}, "large": {"atoms": 330, "nearest_image_Å": 16.1}}}, "notes_on_the_results": {"notes_with_values_in_HSE06_unless_they_name_another_method": ["Mg_Al–Mg_Al(+2) has more bonds between the host's anions than at -2, so its further holes may be held by the rearranged host as much as by the defect.", "Mg_Al–Mg_Al(+1) has more bonds between the host's anions than at -2, so its further holes may be held by the rearranged host as much as by the defect.", "Mg_Al–Mg_Al(0) has more of the host's atoms off their sites than at -2, so its further carriers may be held by the rearranged host as much as by the defect.", "The search of Mg_Al–Mg_Al went no further than +2, though its parts alone reach +4 in all, so near the valence band a level may be missing and the binding too weak."]}, "run_times": ["search of many r²SCAN relaxations, four at a time, in the small cell, 8 runs (80 atoms): 529 to 1,105 s each on 16 vCPUs (AMD EPYC).", "r²SCAN relaxation, in the main cell, 23 runs: 46 to 378 s each on 8 vCPUs (AMD EPYC, Intel Xeon).", "HSE06 band edges, in the primitive cell (10 atoms): 12 s on 32 vCPUs (AMD EPYC).", "r²SCAN band edges, in the primitive cell, 2 runs (10 atoms): 6 to 11 s each on 32 vCPUs (AMD EPYC).", "HSE06 relaxation, in the main cell, 35 runs: 6 to 45 s each on one H100.", "r²SCAN relaxation, in the large cell, 3 runs: 5 to 9 s each on one H100.", "PBE0 relaxation, in the main cell, 5 runs: 6 to 14 s each on one H100.", "PBE0 band edges, in the primitive cell (10 atoms): 12 s on 32 vCPUs (AMD EPYC).", "HSE06 band edges, in the primitive cell (10 atoms): 35 s on 16 vCPUs (Intel Xeon).", "PBE0 band edges, in the primitive cell (10 atoms): 26 s on 16 vCPUs (Intel Xeon)."]}